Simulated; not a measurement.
{"formula": "Pb2PuCl8", "space_group": "C2/m", "property": "orbital make-up of the electronic states", "method": {"name": "r²SCAN+rVV10, with Löwdin's projections of the states", "program": "our DFT code", "known_error": "In our tests on 61 crystals, our DFT code and VASP agreed within 0.05 eV on a centre and 1 point on a share nine times in ten, but another choice of orbitals often changes a share by 10 to 60% of itself, and typically moves a centre by 0.1 eV, or by 0.3 for an early metal's d and 0.7 for a metal's p."}, "notes": ["Our DFT code projects the states on free atoms' orbitals, made orthogonal by Löwdin's method, and our own script averages over energy, so counts and shares are approximate.", "A shell's centre is the mean energy of the middle 80% of its filled states, over all its element's atoms, and its marks are the means around their 10% and 90% points. Its count includes its share of the bonds, so a formally empty shell has one too.", "Energies are from the valence-band top, and states are counted down to −12 eV, or −17 for Pb 6s, Pb 6p, Pu 6d and Cl 3p. A shell may have gaps between its marks, so its centre is a mean and needn't be a level. Weight in a distant band can pull a mark far out, and the centre too.", "In reality the 5f states of Pu are much changed by spin–orbit coupling and by correlation, which are left out, so their figures are only a rough guide.", "The shares of the highest filled and the lowest empty state are means over any states that are degenerate with them. Those within 0.3 eV can differ, since a flatter band nearby can outweigh that state.", "The rest of the states lies in shells that aren't named, such as most elements' outer s, or in no orbital, as between the atoms. Most metals' empty p shells aren't projected on, so their neighbours' counts and shares take in part of that weight.", "The d shell of Pu is wide enough to take in part of the neighbours' states, so its weight in the filled states can be too high.", "These states are calculated without spin–orbit coupling, which would split Pb 6p.", "The remaining notes are on the crystal's structure and ground state.", "A partly filled 5f shell has several states in r²SCAN, and a calculation can end in one that is up to 0.1 eV per atom above the lowest, with another gap and another ranking of the magnetic orders.", "r²SCAN+rVV10 can choose the wrong magnetic order, or give one to a crystal that really has none."], "caution": "The crystal's structure or ground state is in some doubt; see the notes after the results.", "values": {"filled_shells": {"Pb 6s": {"electrons_per_atom": 2.0, "centre_eV": -5.93, "lower_mark_eV": -7.4, "upper_mark_eV": -0.7}, "Pb 6p": {"electrons_per_atom": 1.2, "centre_eV": null, "lower_mark_eV": null, "upper_mark_eV": -1.4}, "Pu 6d": {"electrons_per_atom": 2.2, "centre_eV": null, "lower_mark_eV": null, "upper_mark_eV": -1.7}, "Pu 5f": {"electrons_per_atom": 4.9, "centre_eV": -1.2, "lower_mark_eV": -2.3, "upper_mark_eV": -0.2}, "Cl 3p": {"electrons_per_atom": 5.4, "centre_eV": -1.78, "lower_mark_eV": -3.3, "upper_mark_eV": -0.7}}, "shares_within_0.3_eV_of_the_valence_band_top_percent": {"Cl 3p": 49, "Pu 5f": 44, "Pb 6s": 5, "the rest": 1}, "shares_within_0.3_eV_of_the_conduction_band_bottom_percent": {"Pu 5f": 89, "Cl 3p": 9, "Pb 6p": 1, "the rest": 1}, "shares_of_the_highest_filled_state_percent": {"Cl 3p": 49, "Pu 5f": 45, "Pb 6s": 4, "the rest": 1}, "shares_of_the_lowest_empty_state_percent": {"Pu 5f": 92, "Cl 3p": 6, "the rest": 1}, "other_spins_edge_below_the_valence_band_top_eV": 0.33, "other_spins_edge_above_the_conduction_band_bottom_eV": 1.04, "top_and_bottom_have_opposite_spins": false}, "structure": {"cell": {"a": 12.194, "b": 9.103, "c": 6.057, "beta": 108.24}, "sites": [["Pb", "4i", 0.3487, 0, 0.6041], ["Pu", "2a", 0, 0, 0], ["Cl", "4i", 0.1259, 0, 0.7368], ["Cl", "4i", 0.4147, 0, 0.1973], ["Cl", "8j", 0.1496, 0.1926, 0.2467]], "relaxed_in": "r²SCAN+rVV10", "starting_structure": "a calculated one from the Alexandria database"}, "ground_state": {"method": "r²SCAN+rVV10", "program": "our DFT code", "energy_above_hull_meV_per_atom": 49, "magnetic_order": "ferromagnetic", "kind_of_order_is_decided_in_this_method": false}, "notes_on_the_results": {"notes": ["Part of Pb 6p lies far down, among the s bands, which pull its lower mark down to −14.0 eV, and can pull its centre too, which comes out at −4.36 eV, so neither is given as a value.", "Part of Pu 6d lies far down, among the s bands, which pull its lower mark down to −14.3 eV, and can pull its centre too, which comes out at −5.38 eV, so neither is given as a value.", "The remaining notes are on the crystal's structure and ground state.", "The ground state's moments on plutonium are the spins alone, without the orbital moments that spin–orbit coupling brings. The real moments on plutonium, and their order, may be quite different, or they may vanish.", "The magnetic order is undecided, since the lowest states are too close to rank with confidence.", "The magnetic order is in doubt, since the runs that ranked the orders may have filled the orbitals differently.", "r²SCAN puts the filled 5f levels of plutonium too high and the empty ones too low, so the real gap may be much wider than r²SCAN's, as it was by 1.5 to 2 eV in our tests of three dioxides. The ground state leaves out spin–orbit coupling, which may narrow or close its gap."]}, "run_times": {"this_property": ["Our DFT code, r²SCAN+rVV10 single point with density of states (11 atoms, 80 k-points, 640-point k-mesh for the density of states, spin-polarised): 2.5 min on 16 vCPUs (Intel Xeon)."]}}